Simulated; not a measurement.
{"formula": "CoNbTe2", "space_group": "Cmce", "property": "magnetocrystalline anisotropy and orbital moments", "method": {"name": "r²SCAN with spin–orbit coupling, in the projected form, by second variation, summed by tetrahedra, without the spins' canting", "program": "dft", "known_error": "On 20 ferromagnetic metals in our tests, given their measured structures and orders, it had the measured easy direction for 16 and the anisotropy constant within a factor of two for 10, but another order can reverse its sign. r²SCAN has no unique form for spins that can tilt. On 60 random magnets with small cells, in the DFT code but with smearing, older PAW data and coarser k-meshes, the spin–orbit part in its multicollinear form, which we trust less, differed from the projected form's by a median of 21%, and had the other sign for 6."}, "notes": ["The anisotropy is for 0 K, and includes the dipolar energy. We haven't tested the orbital moments against measurements.", "The remaining notes are on the crystal's structure and ground state.", "A measured crystal that otherwise matches it is reported with a distortion to a lower symmetry, which the calculated one lacks.", "r²SCAN+rVV10 can give a metal moments that are too large, or that the real one lacks, and can choose the wrong order."], "values": {"anisotropy_constant_MJ_per_m3": 0.39, "anisotropy_energy_meV_per_magnetic_atom": 0.22, "easy_axis": "b", "hard_axis": "a", "direction_is_clear_of_the_k_point_error": true, "orbital_moments_μB": {"spins along b": {"Co": 0.067, "Nb": -0.005}, "spins along c": {"Co": 0.053, "Nb": -0.002}}}, "structure": {"cell": {"a": 7.863, "b": 14.681, "c": 6.292}, "sites": [["Co", "8f", 0, 0.0576, 0.1473], ["Nb", "8d", 0.2916, 0, 0], ["Te", "8e", 0.25, 0.1598, 0.25], ["Te", "8f", 0, 0.1106, 0.7544]], "relaxed_in": "r²SCAN+rVV10", "starting_structure": "a calculated one from the Materials Project"}, "ground_state": {"method": "r²SCAN+rVV10", "program": "dft", "energy_above_hull_meV_per_atom": 78, "magnetic_order": "antiferromagnetic"}, "notes_on_the_results": {"notes": ["In the calculated order, spins are parallel out to 2.51 Å, and opposed in all of the Co–Co pairs at 4.14 Å and in none at 4.75 Å. The real crystal's pattern can be another.", "Spin–orbit coupling is added to the collinear state by second variation. In r²SCAN the spin moments within atomic spheres are Co ±1.18, Nb ±0.06 μB.", "The easiest direction is b. Spins along c cost 0.221 meV per magnetic atom more, and along a, the hardest, 0.487. The barrier between the first two is K = 0.389 MJ/m³, to within about 0.065 from the k-points and how they are summed.", "In meV per magnetic atom, the energy along c less that along b is made of +0.169 from spin–orbit coupling in second variation with smearing, +0.053 from removing the smearing and −0.001 from the dipolar fields between the atoms (without a sample's shape). Half the change in each element's spin–orbit energy is Co −0.074, Nb +0.235, Te +0.063. That splits what two elements cause together equally between them, and would add up to the first part if second order were exact.", "Orbital moments are means over a site's atoms, projected on orthogonalised (Löwdin) atomic orbitals, in second variation, and positive where parallel to the atom's spin.", "The dipolar part is summed over the spin density of the run without spin–orbit coupling. It leaves out each atom's field on itself, taking an atom to be all the points that lie nearest to it.", "In its projected form, r²SCAN sees the spin density only along the direction that is being tested, so a tilt of the spins away from that direction has no exchange field. Symmetry lets the spins cant when they lie along some of these directions. The projected form leaves out the energy of that canting, which can exceed the whole anisotropy, and reverse its sign.", "The finest k-mesh has 1,200 points. The directions' energies are summed on it by tetrahedra, which have no smearing but converge more slowly with the k-mesh. The density, the spin and orbital moments and the elements' shares have a Gaussian smearing of 0.1 eV. The PAW data and the cutoff, of 561 eV, are the defaults of the DFT code.", "The remaining notes are on the crystal's structure and ground state.", "The crystal lies 78 meV per atom above another structure of this formula, one built by analogy with a form of CoTaTe₂, in space group P3m1."]}, "run_times": {"this_property": ["r²SCAN single point (16 atoms, 150 k-points, spin-polarised): 3.1 min on 16 vCPUs (Intel Xeon).", "NumPy and SciPy, dipolar sum over the spin density: 11 s on 16 vCPUs (Intel Xeon).", "r²SCAN single point with force-theorem magnetic anisotropy, continued from the converged state (16 atoms, 150 k-points, 1,200-point k-mesh for the non-self-consistent bands, spin-polarised): 19 min on 16 vCPUs (Intel Xeon).", "Together these used 5.9 vCPU-hours."]}}